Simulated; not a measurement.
{"formula": "FePd2Se2", "space_group": "Ibam", "property": "vacancy", "of": {"defect": "Fe vacancy", "charge": 0}, "method": {"name": "r²SCAN supercell, relaxed in a fixed cell", "program": "dft", "known_error": "In 25 pure metals the vacancy's energy was 0.3 eV from the measured one on average and up to 1.1 eV off; no alloy or metallic compound was checked, and of magnetic compounds only two oxides, whose O vacancies were 0.3 and 0.9 eV too high."}, "notes": ["It is in an antiferromagnetic supercell of 60 atoms that repeats every 10.0 Å.", "In the compound the chemical potential of Fe is at most its element's, and wherever it is lower, the vacancy costs less by as much.", "The remaining notes are on the crystal's structure and ground state.", "r²SCAN can give a metal moments that are too large, or that the real one lacks, and can choose the wrong order."], "caution": "The crystal's structure or ground state is in some doubt; see the notes after the results.", "structure": {"cell": {"a": 6.147, "b": 10.888, "c": 4.985}, "sites": [["Fe", "4a", 0, 0, 0.25], ["Pd", "8j", 0.1249, 0.3907, 0], ["Se", "8j", 0.2185, 0.1453, 0]], "relaxed_in": "r²SCAN", "starting_structure": "a calculated one from the Materials Project"}, "values": {"formation_energy_with_its_atom_put_in_its_element_eV": 0.56, "the_same_with_no_atom_moved_eV": 0.73, "element_as": "ferromagnetic bcc Fe (space group Im-3m)", "change_of_net_moment_muB": 1.9}, "ground_state": {"method": "r²SCAN", "program": "dft", "energy_above_hull_meV_per_atom": 90, "magnetic_order": "antiferromagnetic"}, "notes_on_the_results": {"notes": ["Relaxing moves the nearest atoms: 2 Fe by 0.06 Å inwards on average; 4 Se by between 0.10 Å inwards and 0.02 Å outwards.", "A learned potential (PET-OMat) gave DFT its first guess, and found no other low minimum by pushing the atoms around this vacancy.", "The remaining notes are on the crystal's structure and ground state.", "In its magnetic order, a distortion strains the crystal by up to 0.5% and shifts atoms by up to 0.06 Å, which is averaged out in the structure that is given."]}, "run_times": {"this_property": ["The learned potential PET-OMat, relaxations of a supercell with a vacancy (59 atoms, 1 defect position): 24 s on 16 vCPUs (Intel Xeon).", "r²SCAN relaxation in a fixed cell, 2 runs (18 k-points, spin-polarised, 5 steps): 1.7 min (60 atoms) and 4.1 min (59 atoms) on 16 vCPUs.", "r²SCAN single point, 4 runs (spin-polarised): from 8 s (20 atoms, 54 k-points) to 6.6 min (59 atoms, 150 k-points) on 16 vCPUs, summing to 13 min.", "Together these used 5.0 vCPU-hours.", "Its runs, timed or not, include those on the perfect crystal, but not any shared ones behind its element's energy."]}}